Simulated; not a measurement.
{"formula": "Pd3Bi2Sb2", "space_group": "C2/m", "property": "orbital make-up of the electronic states", "method": {"name": "r²SCAN, with Löwdin's projections of the states", "program": "our DFT code", "known_error": "In our tests on 61 crystals, our DFT code and VASP agreed within 0.05 eV on a centre and 1 point on a share nine times in ten, but another choice of orbitals often changes a share by 10 to 60% of itself, and typically moves a centre by 0.1 eV, or by 0.3 for an early metal's d and 0.7 for a metal's p."}, "notes": ["Our DFT code projects the states on free atoms' orbitals, made orthogonal by Löwdin's method, and our own script averages over energy, so counts and shares are approximate.", "A shell's centre is the mean energy of the middle 80% of its filled states, over all its element's atoms, and its marks are the means around their 10% and 90% points. Its count includes its share of the bonds, so a formally empty shell has one too.", "Energies are from the Fermi level, and states are counted down to −12 eV, or −17 for Bi 6s, Bi 6p, Sb 5s and Sb 5p. A shell may have gaps between its marks, so its centre is a mean and needn't be a level. Weight in a distant band can pull a mark far out, and the centre too.", "Densities of states are of both spins, and are converged to about 5%, except beside narrow peaks and in dips. Those at the Fermi level are averaged over about 0.1 eV, so beside a steep edge they take in its tail.", "The rest of the states lies in shells that aren't named, such as most elements' outer s, or in no orbital, as between the atoms. Most metals' empty p shells aren't projected on, so their neighbours' counts and shares take in part of that weight.", "These states are calculated without spin–orbit coupling, which would split Bi 6p and Sb 5p."], "structure": {"cell": {"a": 13.686, "b": 4.265, "c": 5.575, "beta": 98.51}, "sites": [["Pd", "2a", 0, 0, 0], ["Pd", "4i", 0.2114, 0, 0.8101], ["Bi", "4i", 0.4325, 0, 0.251], ["Sb", "4i", 0.1764, 0, 0.2963]], "relaxed_in": "r²SCAN", "starting_structure": "a calculated one from the Alexandria database"}, "values": {"filled_shells": {"Pd 4d": {"electrons_per_atom": 9.3, "centre_eV": -3.43, "lower_mark_eV": -4.9, "upper_mark_eV": -1.9}, "Bi 6s": {"electrons_per_atom": 1.8, "centre_eV": -11.1, "lower_mark_eV": -12.5, "upper_mark_eV": -5.1}, "Bi 6p": {"electrons_per_atom": 3.1, "centre_eV": -3.22, "lower_mark_eV": -6.4, "upper_mark_eV": -0.7}, "Sb 5s": {"electrons_per_atom": 1.8, "centre_eV": -9.36, "lower_mark_eV": -10.9, "upper_mark_eV": -2.6}, "Sb 5p": {"electrons_per_atom": 3.2, "centre_eV": -3.43, "lower_mark_eV": -5.8, "upper_mark_eV": -0.7}}, "states_at_the_fermi_level_per_eV_per_atom": 0.43, "mean_states_per_eV_per_atom_in_ranges_from_the_fermi_level": {"−1.5 to 0 eV": 0.49, "−0.3 to 0 eV": 0.42, "0 to 0.3 eV": 0.42, "0 to 1.5 eV": 0.43}, "shares_at_the_fermi_level_percent": {"Sb 5p": 31, "Bi 6p": 31, "Pd 4d": 24, "Sb 5s": 5, "Bi 6s": 3, "the rest": 6}, "states_at_the_fermi_level_per_eV_per_atom_of_its_element": {"Pd 4d": 0.24, "Bi 6s": 0.053, "Bi 6p": 0.46, "Sb 5s": 0.074, "Sb 5p": 0.47}}, "ground_state": {"method": "r²SCAN", "program": "our DFT code", "energy_above_hull_meV_per_atom": 70, "magnetic_order": "none"}, "notes_on_the_results": {"notes": ["Within 1.5 eV of the Fermi level the density of states, per eV and atom and averaged over about 0.1 eV, is highest (0.74) at the lower end of that range. Within 1.5 eV of the Fermi level it is lowest (0.39) at +0.75 eV."]}, "run_times": {"this_property": ["Our DFT code, r²SCAN single point with density of states (7 atoms, 567 k-points, 3,072-point k-mesh for the density of states): 48 s on 16 vCPUs (AMD EPYC)."]}}